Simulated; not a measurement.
{"material": "amorphous Hf₆₅Al₃₅ oxide", "family": "amorphous high-κ oxides", "design": {"base": "Hf", "second": "Al", "second_percent": 35, "third": null, "third_percent": 0, "fourth": null, "fourth_percent": 0, "nitrogen": 0}, "nominal_atomic_percent": {"Al": 12.39, "Hf": 23.01, "O": 64.6}, "method": "The learned potential PET-MAD-S 1.6 cooled 6 melts of about 98 atoms (starting temperature 3900 to 4500 K) at 86 to 99 K/ps, with its pressure corrected to DFT's, to 45% of their starting temperature, and then to 300 K in a few ps. r²SCAN+rVV10 then relaxed each glass's atoms and volume at 0 K. Springs kept the hot anions from pairing. So fast a quench leaves more disorder than a real glass has, and the composition may really crystallise or unmix. VASP then calculated the cells in r²SCAN+rVV10 at one k-point, without spin. A learned potential proposes how the ions follow a strain or a field, and directions in which it slides are pinned. That can leave one cell's modulus a fifth too high. The moduli are Voigt's averages, an upper bound. Neighbours are counted within 1.32 times the cation's usual distance to its three nearest anions, and their means are over the cations. The mean bond length averages each kind of bond's median. The formation energy is from the elements' crystals and molecules, with no correction. The electrons' responses are plain r²SCAN's. The spectrum is of independent electrons on a finer mesh, with the empty bands raised by HSE06's shift. Tauc's line is fitted where α is 30,000 to 200,000 per cm, and no gap is given where it ends well below the cells' lowest transitions. The index is at 633 nm, from ε∞ in a finite field, with that spectrum's dispersion.", "check_against_measurements": {"summary": "Against measurements on dense films and bulk glasses of oxides and oxynitrides, this method's mean error, and its root-mean-square error in a change, were: density 1% low and 5% (45 cases); Young's modulus 18% low and 21% (29 cases); index 1% high and 3% (34 cases); dielectric constant κ 3% low and 37% (76 cases); Tauc gap 13% low and 23% (31 cases, and 1 with no value). Over amorphous materials of all sorts, they were 1% high and 2% for 50 bond lengths, and 1% high and 13% for 53 coordination numbers. No formation energy or thermal conductivity was compared.", "properties": {"density": {"bar": "met", "least_change_taken_as_resolved": "12%"}, "Young's modulus": {"bar": "missed, with an error in a change of 21% (23% among films), against a bar of 11% and 64% for predicting no change", "least_change_taken_as_resolved": "26%"}, "refractive index": {"bar": "missed, with an error in a change of 4.1% among films, against a bar of 3.5% and 19% for predicting no change", "least_change_taken_as_resolved": "7%"}, "dielectric constant κ": {"bar": "missed, with an error in a change of 37% (45% among films), against a bar of 15% and 90% for predicting no change", "least_change_taken_as_resolved": "57%"}, "Tauc gap": {"bar": "missed, with an error in a change of 23%, against a bar of 9% and 39% for predicting no change", "least_change_taken_as_resolved": "26%"}, "mean bond length": {"bar": "missed, with an error in a change of 2.7% among films, against a bar of 2% and 22% for predicting no change", "least_change_taken_as_resolved": "4%"}, "mean coordination number": {"bar": "missed, with an error in a change of 13% (15% among films), against a bar of 10% and 69% for predicting no change", "least_change_taken_as_resolved": "17%"}}}, "density_g_per_cm3": {"mean": 7.683, "standard_error": 0.076, "cells": 6}, "youngs_modulus_gpa": {"mean": 155.85, "standard_error": 6.135, "cells": 6}, "refractive_index": {"mean": 1.97, "standard_error": 0.01, "cells": 4}, "static_dielectric_constant": {"mean": 15.302, "standard_error": 0.733, "cells": 4}, "tauc_gap_ev": {"mean": 5.713, "standard_error": 0.043, "cells": 4}, "mean_coordination": {"mean": 5.749, "standard_error": 0.044, "cells": 6}, "mean_bond_length_angstrom": {"mean": 2.02, "standard_error": 0.004, "cells": 6}, "formation_energy_ev_per_atom": {"mean": -3.564, "standard_error": 0.006, "cells": 6}, "neighbours": {"Al": {"O": {"number": 4.736, "median_distance_angstrom": 1.822}}, "Hf": {"O": {"number": 6.289, "median_distance_angstrom": 2.099}}, "O": {"Al": {"number": 0.902, "median_distance_angstrom": 1.822}, "Hf": {"number": 2.246, "median_distance_angstrom": 2.099}}}, "spectrum": {"note": "Near and below the gap it includes the defect states that so fast a quench leaves.", "photon_energy_ev": [4.7, 5.2, 5.7, 6.2, 6.7, 7.2, 7.7, 8.2, 8.7], "epsilon_2": [0.0, 0.0, 0.035, 0.31, 1.104, 2.342, 3.555, 4.288, 4.525]}, "notes_on_the_results": {"remarks": ["HSE06's highest filled and lowest empty levels at Γ, which may be a defect's, lie 5.51, 5.37, 5.41, 5.54 eV apart in the cells. It puts the six levels on each side of the gap 1.13 eV further apart, on average, than r²SCAN does.", "Tauc's line is fitted to the cells' mean r²SCAN spectrum of independent electrons, raised by that much, where α is 30,000 to 200,000 cm⁻¹. α first reaches 10,000 cm⁻¹ at 5.90 eV and 100,000 cm⁻¹ at 6.55 eV.", "The cells' own indices are 1.970, 1.975, 1.992, 1.945, and those cells' mean density is 7.694 g/cm³."]}, "run_times": ["melt and quench on the learned potential PET-MAD-S 1.6 (with VASP's single points, to correct its pressure), 6 runs (96 to 99 atoms): 6,491 to 7,224 s each on 4 vCPUs (AMD EPYC).", "r²SCAN+rVV10 relaxation in VASP, 6 runs (96 to 99 atoms): 255 to 1,175 s each on 16 vCPUs (AMD EPYC, Intel Xeon).", "r²SCAN response to a field in VASP, 4 runs (96 to 99 atoms): 770 to 1,406 s each on 16 vCPUs (AMD EPYC, Intel Xeon).", "r²SCAN+rVV10 force constants in VASP, 4 runs (96 to 99 atoms): 452 to 2,033 s each on 16 vCPUs (AMD EPYC, Intel Xeon).", "r²SCAN+rVV10 elastic constants in VASP, 6 runs (96 to 99 atoms): 644 to 1,374 s each on 16 vCPUs (AMD EPYC, Intel Xeon).", "HSE06 levels in VASP, 4 runs (96 to 99 atoms): 115 to 217 s each on 16 vCPUs (AMD EPYC, Intel Xeon).", "r²SCAN optical spectrum in VASP, 4 runs (96 to 99 atoms): 685 to 769 s each on 16 vCPUs (AMD EPYC, Intel Xeon)."]}